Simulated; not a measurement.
{"formula": "SrSnTeO6", "space_group": "P312", "property": "doping limits", "method": {"name": "r²SCAN supercells of the charged native defects, at one k-point, corrected for their size, and set against HSE06's band edges", "program": "VASP 6.6.1, with our DFT code for the band edges and the permittivity, and pydefect 0.10.1 for the correction", "known_error": "Where two crystals' limits differed by 0.75 eV or more, the one with the lower value had reached the higher measured carrier density in 26 of 26 p-type pairs, mostly against three oxides, and 36 of 47 n-type ones, and in wide gaps the limits can be too hopeful by 0.7 eV or more."}, "notes": ["The limits are from vacancies of Sr, Sn, Te and O; the vacancy of a whole TeO₆ ion; interstitial Sr, Sn, Te and O; the antisites O on Sr, O on Te, O on Sn, Sr on O, Te on O, Te on Sr, Te on Sn, Sn on O, Sn on Sr, Sr on Te, Sr on Sn and Sn on Te. Net charges are in brackets, with any spin. With its electrons paired, each is taken at its usual charges, or, if it has none, at growing charges of both signs, up to one that is too great for it, and beyond 4 only as far as its ions' full charges lead. Unpaired electrons are tried where one of those states has a level for them. A listed state needn't be the defect's stable one anywhere in the gap, and at a high charge may include carriers that the host traps beside it. No molecular ion was calculated as an interstitial. The supercell has 72 atoms, and its images lie 10.6 Å apart. There, at one mean-value k-point, away from Γ, VASP relaxed 141 defect structures with PBEsol, and then, with r²SCAN, each defect's best at each charge that it held. A relaxation stops, often at its first step in the second functional, once it is predicted to gain under 4 meV more in the first or 8 meV in the second, and that gain is counted. One that runs out of steps may have up to 50 meV left. The size correction (after Kumagai and Oba) uses a static permittivity of 7.1 to 9.5 by axis.", "A limit is the Fermi level at which the first of these native defects costs nothing, and says nothing of whether a dopant dissolves or is shallow.", "The remaining notes are on the crystal's structure and ground state.", "The gap in r²SCAN is typically 20 to 30% too narrow, by our tests."], "caution": "Some of these results are doubtful; see the notes after them.", "structure": {"cell": {"a": 5.319, "c": 5.368}, "sites": [["Sr", "1a", 0, 0, 0], ["Sn", "1d", "1/3", "2/3", 0.5], ["Te", "1f", "2/3", "1/3", 0.5], ["O", "6l", 0.3847, 0.0186, 0.705]], "relaxed_in": "r²SCAN", "starting_structure": "a calculated one, made by putting other elements into a structure from the Materials Project or the Crystallography Open Database and relaxing it with the learned potential PET-OMat"}, "values": {"host_band_gap_eV": 4.59, "p_type_limit_above_valence_band_eV": 1.77, "n_type_limit_below_conduction_band_eV": -0.04, "growth_for_these_limits": "the best for each doping", "are_only_lower_bounds": true}, "ground_state": {"method": "r²SCAN", "program": "our DFT code", "energy_above_hull_meV_per_atom": 0, "magnetic_order": "none"}, "notes_on_the_results": {"notes": ["Aligned by the mean electrostatic potential, HSE06's valence-band top lies 0.84 eV below r²SCAN's, and its conduction-band bottom 0.29 eV above r²SCAN's, whose gap is 3.46 eV with the supercell's settings. These values leave out spin–orbit coupling, which hardly changes the ground state's gap. The chemical potentials are bounded by the crystal's competing phases, calculated in our DFT code with r²SCAN at 0 K, and by O₂ at 1000 K and 1 bar, with free energies from CODATA and the NIST-JANAF tables. Any lower form of its own formula is ignored.", "p-type limit: 1.77 eV, counted from the valence-band top into the gap. With the Fermi level there, Te on Sn (2+) costs nothing. This is in the growth that favours p-type doping most, with chemical potentials, counted from the elements at 0 K, of −5.70 eV for Sr, −3.41 eV for Sn, −1.92 eV for Te and −1.10 eV for O, in equilibrium with O₂ gas at 1000 K and 1 bar, solid SnO₂ from the Materials Project and solid SrSnO₃ from the Materials Project.", "In that growth, with the Fermi level at the valence-band top, the formation energies, in the order in which the donors would pin it, are −3.54 eV for Te on Sn (2+), −2.75 eV for interstitial Sr (2+), −4.23 eV for interstitial Sn (4+), −1.95 eV for the O vacancy (2+), −0.79 eV for Te on Sn (+, spin 1/2), −2.98 eV for interstitial Te (4+), −2.98 eV for Te on O (4+), −2.77 eV for Sr on O (4+), −2.08 eV for interstitial Sn (3+, spin 1/2), −4.15 eV for interstitial Te (6+), −3.27 eV for Sn on O (5+, spin 1/2), −3.10 eV for interstitial Te (5+, spin 1/2), −3.09 eV for Te on O (5+, spin 1/2), −2.43 eV for Sn on O (4+), −3.62 eV for Te on O (6+), −3.30 eV for Sn on O (6+), −1.06 eV for Sn on Sr (2+), −1.52 eV for Sr on O (3+, spin 1/2), −1.86 eV for Te on Sr (4+), −1.36 eV for interstitial Te (3+, spin 1/2), −1.19 eV for Sn on O (3+, spin 1/2), −0.78 eV for Te on Sr (2+), −0.55 eV for Te on O (3+, spin 1/2), −0.28 eV for interstitial Sn (2+), −0.13 eV for Sr on O (2+), 0.00 eV for the O vacancy (+, spin 1/2), 0.50 eV for the TeO₆ vacancy (5+, spin 1/2), 0.74 eV for the TeO₆ vacancy (6+), 1.05 eV for Sn on O (2+), 1.55 eV for Te on O (2+), 1.10 eV for Sn on Sr (+, spin 1/2), 7.42 eV for O on Te (4+, spin 1), 1.95 eV for Te on Sr (+, spin 1/2), 6.70 eV for O on Te (3+, spin 3/2), 5.46 eV for O on Sr (2+), 7.00 eV for O on Te (2+, spin 1), 7.22 eV for O on Sn (2+, spin 1), 4.70 eV for Te on O (+, spin 1/2), 6.49 eV for O on Sr (+, spin 1/2), 7.71 eV for O on Sn (+, spin 3/2) and 8.69 eV for O on Te (+, spin 1/2). Where a defect costs more at a greater charge, by these energies it never takes that charge with the Fermi level in the gap. Te on Sn (2+) has 6 O at 1.94 Å, where Sn had 6 O at 2.07 Å.", "n-type limit: −0.04 eV, counted from the conduction-band bottom into the gap, and so inside the band. Only with the Fermi level there would the Sr vacancy (2−) and Sn on Te (2−) cost nothing. In a gap this wide, the error in that edge leaves it open whether n-type doping is hindered. This is in the growth that favours n-type doping most, with chemical potentials, counted from the elements at 0 K, of −6.21 eV for Sr, −3.64 eV for Sn, −1.12 eV for Te and −1.11 eV for O, in equilibrium with solid SrTeO₄ from the Materials Project and solid Sr₃Te₄O₁₁ from the Materials Project.", "In that growth, with the Fermi level at the conduction-band bottom, the formation energies, in the order in which the acceptors would pin it, are 0.08 eV for the Sr vacancy (2−), 0.08 eV for Sn on Te (2−), 0.90 eV for Sr on Sn (2−), 1.99 eV for the Sn vacancy (4−), 1.16 eV for interstitial O (2−), 2.49 eV for the Sn vacancy (3−, spin 1/2), 4.24 eV for O on Sr (4−), 4.80 eV for Sr on Te (4−), 7.65 eV for the Te vacancy (6−), 3.97 eV for O on Sr (3−, spin 1/2), 7.11 eV for the Te vacancy (5−, spin 1/2), 9.55 eV for O on Te (6−), 8.37 eV for O on Te (5−, spin 1/2), 5.42 eV for Sr on Te (3−, spin 1/2), 7.67 eV for O on Te (4−), 4.26 eV for O on Sr (2−), 2.17 eV for interstitial O (−, spin 1/2), 4.47 eV for O on Sn (2−), 2.51 eV for Sn on Te (−, spin 1/2), 7.60 eV for O on Te (3−, spin 1/2), 3.04 eV for Sr on Sn (−, spin 1/2), 6.22 eV for Sr on O (2−), 7.68 eV for Sn on O (2−), 4.10 eV for the Sr vacancy (−, spin 1/2), 8.48 eV for O on Te (2−, spin 1), 4.55 eV for O on Sr (−, spin 1/2), 5.42 eV for Te on O (−, spin 1/2), 6.19 eV for O on Sn (−, spin 1/2), 6.65 eV for Sr on O (−, spin 1/2), 8.01 eV for Sn on O (−, spin 1/2) and 10.01 eV for O on Te (−, spin 3/2). Where a defect costs more at a greater charge, by these energies it never takes that charge with the Fermi level in the gap. For Sn on O (4−) there is only a rough estimate from PBEsol, by which it would pin the Fermi level later. Around the Sr vacancy (2−), its 6 nearest O (at first 2.55 Å away) move about 0.05 Å outwards.", "HSE06 often falls short in a gap this wide. DD-RSH-CAM, a hybrid whose exact exchange follows the crystal's screening in r²SCAN, puts the band edges 6.6 eV apart, by our DFT code and without spin–orbit coupling. In oxides that is often 0.5 eV or more too wide. With its edges in place of HSE06's, the same defects would give a p-type limit of 3.23 eV and an n-type limit of 0.55 eV. In our tests on four oxides and nitrides, published n-type limits lay within about 0.2 eV of DD-RSH-CAM's, and three p-type ones between the two hybrids'.", "O on Sr (4+), O on Sr (3+), O on Te (5+), O on Sn (4+), O on Sn (3+), Te on O (8+), Te on O (7+) and Te on Sr (3+) are left out, since each doesn't hold that charge here, and takes electrons from the valence band or from distant atoms. O on Te (8−), O on Te (7−), Sr on O (4−), Sr on O (3−), Te on O (2−), Sn on Te (4−) and Sn on Te (3−) are left out, since each doesn't hold that charge here, and gives electrons to the conduction band or to distant atoms. O on Sn (4−) and O on Sn (6−) are left out, since each gave no energy, so a limit may in truth lie deeper in the gap. Whether a defect holds a charge was tested only in PBEsol or r²SCAN, so a state that is left out might be held with the Fermi level between r²SCAN's band edge and HSE06's. The n-type limit lies beyond r²SCAN's own band edge, so such a state could pin the Fermi level sooner. One of the runs for O on Te (8−) gave no usable energy, so a cheaper form may have been missed. A hole or an electron in a wide orbital that is made of a band's own states is taken to move with that band's edge from r²SCAN to HSE06. The formation energies above include that change, which is 0.84 eV for the Sr vacancy (−, spin 1/2).", "A self-trapped electron in the perfect crystal, which isn't counted here, costs nothing with the Fermi level perhaps 0.21 eV below the conduction-band bottom, so by this method it pins the Fermi level there first."]}, "run_times": {"this_property": ["Our DFT code, r²SCAN single point (9 atoms, 81 k-points): 8 s on 4 vCPUs (AMD EPYC).", "Our DFT code, HSE06 single point with band energies (9 atoms, 4×4×4 k-mesh, bands at 1 k-point): 14 s on 16 vCPUs (Intel Xeon).", "Our DFT code, r²SCAN single point with band energies (9 atoms, 6×6×6 k-mesh, bands at 4 k-points): 16 s on 4 vCPUs (Intel Xeon Platinum 8259CL).", "Our DFT code, r²SCAN DFPT Γ-point phonons, permittivity and Born charges with their ground state (9 atoms, 81 k-points, further k-points of its own for the field's response): 53 s on 4 vCPUs (Intel Xeon 6975P-C).", "pydefect, finite-size charge corrections, 216 runs: 2 to 4 s each on 4 vCPUs, summing to 7.9 min.", "Our DFT code, r²SCAN DFPT permittivity and Born charges with their ground state (9 atoms, 81 k-points, further k-points of its own for the field's response): 18 s on 4 vCPUs (AMD EPYC 9R45).", "Our DFT code, RPA@r²SCAN dielectric matrix at one q-point with its ground state (9 atoms, 3 k-points, 1,180 empty bands, 150 eV screening cutoff): 15 s on 16 vCPUs (Intel Xeon).", "Our DFT code, DD-RSH-CAM single point (9 atoms, 4×4×4 k-mesh): 12 s on 16 vCPUs (AMD EPYC).", "Our DFT code, DD-RSH-CAM's screened stand-in single point with band energies (9 atoms, 4×4×4 k-mesh, bands at 1 k-point): 23 s on 16 vCPUs (Intel Xeon).", "Its runs, timed or not, include those on the perfect crystal, and any on an element, but not those behind its hull of competing phases."]}}